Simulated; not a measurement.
{"guest": "Sn", "face": "Mo₃Si(110)", "about": "Sn in place of Mo, from the face inwards. That bears on whether it gathers at the face of a growing film of Mo3Si, or is buried in it. The face was cut from the crystal with a = 4.89 Å, with Si outermost.", "method": "Plane-wave PAW DFT in VASP 6.6.1, with its usual datasets at 450 eV. rev-vdW-DF2 made the structures, from the proposals of the learned potential PET-MAD. RPBE, BEEF-vdW and r²SCAN+rVV10 are single points on those, with all lengths scaled to each one's own lattice. The face is an ideal one, in a small cell with no other defect, and energies are electronic unless they say otherwise. The slab is Mo36Si16, 10.1 Å thick with its lowest 16 atoms held, in a cell of 0.68 nm² by 23.9 Å. Its k-mesh is 3×3 for structures and 4×4 shifted for energies, which are extrapolated from a Gaussian smearing of 0.2 eV, and have a dipole correction. The slab's runs have no spin, and each state was tested for a magnet from one start in rev-vdW-DF2. Against rev-vdW-DF2's, lengths are +0.8% in RPBE, +0.4% in BEEF-vdW, -0.2% in r²SCAN+rVV10. The guest is counted from solid α-Sn, and the atom that it replaces from solid Mo, which needn't be in equilibrium with this compound.", "search": "One Mo atom was replaced in each of 4 of its planes. At each site, PET-MAD relaxed 32 starts up to 1.5 Å off the site, and DFT the lowest one or two that stayed within 2.4 Å of it and left the other atoms on theirs. Any structure in which whole planes of the film had slid was set aside, even if lower, since these values are for the unfaulted film. The guest may be lower between the atoms, on top of the face, or where a neighbour has filled the site, none of which is sought here, and nor is any barrier.", "known_errors": ["Our check against measurements, mostly quoted ones, had only lone atoms in pure metals, with no halogen and only two on a lattice site. It added the interstitials' zero-point energies. For the deepest H's energy against the enthalpy of solution in the bulk, in 14 cases (H), rev-vdW-DF2 was off by a mean 0.11 eV (24% of their mean size), and by 21% in the changes between them, which met our mark. The first figure is 42% in RPBE, 52% in BEEF-vdW and 23% in r²SCAN+rVV10. For the face's state against the deepest, beside the enthalpy of segregation, in 15 cases (C, S, Si and H), rev-vdW-DF2 was off by a mean 0.29 eV (23% of their mean size), and by 56% in the changes between them, which missed our mark. The first figure is 25% in RPBE, 25% in BEEF-vdW and 30% in r²SCAN+rVV10. Those on a lattice site were off by 0.70 eV (50%) and 0.75 eV (79%), against measurements that we had marked beforehand as weak.", "In random samples, the differences between a case's states and tops moved by a mean 0.01 eV (1% of their mean size) and at most 0.10 eV, in 174 cases, with two more k-points each way in rev-vdW-DF2. Lone atoms' formation energies then moved by a mean 0.01 eV (1% of their mean size) and at most 0.14 eV, in 171 cases. The Bader charges' grid wasn't tested.", "Our DFT code, a second code with its own datasets, differed on the energies between states and tops by a mean 0.02 eV (1% of their mean size) and at most 0.14 eV, in 122 cases, and in r²SCAN+rVV10 by a mean 0.02 eV (1% of their mean size) and at most 0.15 eV, in 122 cases. It didn't repeat the formation energies.", "On lattice sites, a larger slab moved those differences in rev-vdW-DF2 by a mean 0.11 eV (13% of their mean size) and at most 0.53 eV, in 18 cases, and the formation energies by a mean 0.09 eV (5% of their mean size) and at most 0.59 eV, in 20 cases.", "Between the atoms, a larger slab moved those differences in rev-vdW-DF2 by a mean 0.08 eV (4% of their mean size) and at most 0.37 eV, in 9 cases, and the formation energies by a mean 0.05 eV (4% of their mean size) and at most 0.20 eV, in 9 cases.", "With three times the starts, on the same potential, 1 of 119 states and 1 of 15 tops were new or over 0.05 eV lower."], "sites": [{"site_under_the_outermost_atoms_Å": 0.6, "the_guest_lies": "in the site", "formation_energy_eV": {"rev-vdW-DF2": 0.82, "RPBE": 0.99, "BEEF-vdW": 0.94, "r²SCAN+rVV10": 1.05, "range": "0.23 eV, 24% of their mean size", "signs": "agree"}, "energy_over_that_at_4.1_Å_eV": {"rev-vdW-DF2": -2.03, "RPBE": -1.91, "BEEF-vdW": -1.96, "r²SCAN+rVV10": -1.9, "range": "0.13 eV, 7% of their mean size", "signs": "agree"}, "in_rev-vdW-DF2": {"move_off_the_site_Å": 0.61, "height_over_the_clean_face's_outermost_atoms_Å": 0.02, "nearest_neighbours_Å": {"Si": [2.68, 2.68, 2.95], "Mo": [2.99, 3.08, 3.08]}, "bader_charge_e": 0.27, "largest_move_of_a_film_atom_Å": 0.18, "it_and_its_neighbours_Å": "Sn 0.00 0.00 0.02; Si 2.00 1.79 0.02; Si -1.02 -2.48 0.02; Si -2.41 1.70 0.06; Mo -1.54 1.09 -2.31; Mo 1.23 -2.36 -1.54; Mo 2.63 -0.37 -1.54"}}, {"site_under_the_outermost_atoms_Å": 1.5, "the_guest_lies": "beside or over the vacancy, rather than in it", "formation_energy_eV": {"rev-vdW-DF2": 1.15, "RPBE": 1.28, "BEEF-vdW": 1.3, "r²SCAN+rVV10": 1.29, "range": "0.15 eV, 12% of their mean size", "signs": "agree"}, "energy_over_that_at_4.1_Å_eV": {"rev-vdW-DF2": -1.7, "RPBE": -1.63, "BEEF-vdW": -1.61, "r²SCAN+rVV10": -1.66, "range": "0.09 eV, 5% of their mean size", "signs": "agree"}, "in_rev-vdW-DF2": {"move_off_the_site_Å": 1.65, "height_over_the_clean_face's_outermost_atoms_Å": 0.12, "nearest_neighbours_Å": {"Si": [2.5, 2.5], "Mo": [2.85, 2.85, 2.93, 2.93]}, "bader_charge_e": -0.1, "largest_move_of_a_film_atom_Å": 0.34, "it_and_its_neighbours_Å": "Sn 0.00 0.00 0.12; Si 0.90 -2.33 0.10; Si -0.90 2.33 0.10; Mo -1.31 -1.90 -1.55; Mo 1.31 1.90 -1.55; Mo -2.81 0.45 -0.58; Mo 2.81 -0.45 -0.58"}}, {"site_under_the_outermost_atoms_Å": 2.4, "the_guest_lies": "in the site", "formation_energy_eV": {"rev-vdW-DF2": 2.8, "RPBE": 2.91, "BEEF-vdW": 2.87, "r²SCAN+rVV10": 2.92, "range": "0.12 eV, 4% of their mean size", "signs": "agree"}, "energy_over_that_at_4.1_Å_eV": {"rev-vdW-DF2": -0.04, "RPBE": 0.0, "BEEF-vdW": -0.03, "r²SCAN+rVV10": -0.03, "range": "0.04 eV, of values near zero", "signs": "too near zero to tell"}, "in_rev-vdW-DF2": {"move_off_the_site_Å": 0.09, "height_over_the_clean_face's_outermost_atoms_Å": -2.29, "nearest_neighbours_Å": {"Mo": [2.61, 2.63, 2.89, 2.9, 3.03, 3.03, 3.03, 3.03, 3.1, 3.1], "Si": [2.61, 2.74, 2.87, 2.87]}, "bader_charge_e": 0.12, "largest_move_of_a_film_atom_Å": 0.23, "it_and_its_neighbours_Å": "Sn 0.00 0.00 -2.29; Mo -1.53 1.08 -4.10; Si -0.74 0.52 0.16; Mo 1.53 -1.08 -0.44; Si 2.09 -1.48 -3.26; Si 0.62 2.64 -3.25; Si -2.28 -1.46 -3.25; Mo 2.66 1.15 -2.36; Mo -0.20 -2.89 -2.36; Mo 1.31 0.58 -4.95; Mo -0.11 -1.43 -4.95; Mo 1.23 2.16 -0.55; Mo -1.63 -1.88 -0.55; Mo -1.52 2.59 -1.53; Mo -2.95 0.57 -1.53"}}, {"site_under_the_outermost_atoms_Å": 4.1, "the_guest_lies": "in the site", "formation_energy_eV": {"rev-vdW-DF2": 2.85, "RPBE": 2.91, "BEEF-vdW": 2.9, "r²SCAN+rVV10": 2.95, "range": "0.10 eV, 3% of their mean size", "signs": "agree"}, "in_rev-vdW-DF2": {"move_off_the_site_Å": 0.07, "height_over_the_clean_face's_outermost_atoms_Å": -4.04, "nearest_neighbours_Å": {"Mo": [2.55, 2.58, 2.99, 2.99, 3.01, 3.01, 3.03, 3.03, 3.03, 3.03], "Si": [2.8, 2.8, 2.84, 2.86]}, "bader_charge_e": 0.12, "largest_move_of_a_film_atom_Å": 0.15, "it_and_its_neighbours_Å": "Sn 0.00 0.00 -4.04; Mo -1.48 1.05 -5.83; Mo 1.53 -1.08 -2.27; Si 2.14 1.58 -3.16; Si -0.78 -2.54 -3.16; Si -2.21 1.56 -3.17; Si 0.67 -0.47 -6.78; Mo 2.81 -0.47 -4.97; Mo 1.38 -2.49 -4.97; Mo -0.07 1.57 -1.48; Mo -1.50 -0.46 -1.48; Mo 1.35 2.05 -5.81; Mo -1.48 -1.96 -5.81; Mo -0.06 3.03 -4.06; Mo -2.88 -0.96 -4.06"}}], "doubts": ["Some of these results are doubtful; see the notes after them."], "notes_on_the_results": {"doubts": ["The state at 2.4 Å isn't the lowest that was found. A structure with one of the film's atoms moved by over 1.5 Å lies 0.53 eV lower, in rev-vdW-DF2 on the structures' mesh, and such structures weren't sought for themselves."]}, "run_times": ["rev-vdW-DF2 single points on a crystal at several volumes in VASP, 3 runs (1 to 8 atoms): 353 to 710 s each on 16 vCPUs (AMD EPYC).", "RPBE single points on a crystal at several volumes in VASP, 3 runs (1 to 8 atoms): 25 to 120 s each on 16 vCPUs (AMD EPYC, Intel Xeon).", "BEEF-vdW single points on a crystal at several volumes in VASP, 3 runs (1 to 8 atoms): 406 to 517 s each on 16 vCPUs (AMD EPYC, Intel Xeon).", "r²SCAN+rVV10 single points on a crystal at several volumes in VASP, 3 runs (1 to 8 atoms): 94 to 455 s each on 16 vCPUs (AMD EPYC).", "a search with the learned potential PET-MAD, 5 runs (52 atoms): 34 to 49 s each on 16 vCPUs (AMD EPYC, Intel Xeon).", "rev-vdW-DF2 relaxation of a slab in VASP, with the learned potential PET-MAD choosing the steps, 7 runs (52 atoms): 652 to 1,389 s each on 16 vCPUs (AMD EPYC, Intel Xeon).", "rev-vdW-DF2 single point on a slab in VASP, with Bader's charges by critic2, 5 runs (52 atoms): 446 to 829 s each on 16 vCPUs (AMD EPYC, Intel Xeon).", "RPBE, BEEF-vdW and r²SCAN+rVV10 single points on a slab in VASP, 5 runs (52 atoms): 2,684 to 3,717 s each on 16 vCPUs (AMD EPYC).", "rev-vdW-DF2 test for spin in VASP, 5 runs (52 atoms): 1,137 to 2,661 s each on 16 vCPUs (AMD EPYC, Intel Xeon)."]}